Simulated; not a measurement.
{"formula": "Y3Mg3PtGe2", "space_group": "P-62m", "property": "relaxed structure and formation energy", "method": {"name": "r²SCAN", "program": "dft", "known_error": "On alloys and other crystals with few anions or none in our tests, it missed measured formation enthalpies by 0.05 eV per atom and volumes by 1.5% on average. Its competing phases and elements may have used one too. Put on one zero, their energies agreed within 0.13 meV per atom in nine of ten, but about one magnetic run in fifty ended in another state."}, "notes": ["A learned potential took the relaxation's first steps, and DFT finished it. No distortion of lower symmetry was looked for, except any that an order of spins or orbitals brings, so the crystal may be unstable against one.", "The values with spin–orbit coupling rest on a further run, with no atom moved. All the others leave it out.", "The hull is built from a list of measured and predicted phases of these elements, in the same method. Most of those were relaxed by a learned potential and then loosely by DFT, which in a few left the potential's cell as it was.", "In our tests the cohesive energies of 22 transition metals missed by 0.4 eV per atom on average, and a compound carries its elements' errors in proportion.", "The states at the Fermi level are averaged over about 0.1 eV.", "Our list of phases has no other structure of this formula, so none was compared."], "structure": {"cell": {"a": 7.262, "c": 4.262}, "sites": [["Y", "3f", 0.4133, 0, 0], ["Mg", "3g", 0.7614, 0, 0.5], ["Pt", "1a", 0, 0, 0], ["Ge", "2d", "1/3", "2/3", 0.5]], "relaxed_in": "r²SCAN", "before_relaxation": {"source": "a guess, made by putting other elements into another crystal's structure, and relaxing or resizing it with learned potentials", "space_group": "P-62m", "cell": {"a": 7.232, "c": 4.296}, "sites": [["Y", "3f", 0.4122, 0, 0], ["Mg", "3g", 0.7619, 0, 0.5], ["Pt", "1a", 0, 0, 0], ["Ge", "2d", "1/3", "2/3", 0.5]]}}, "values": {"formation_energy_eV_per_atom": -0.92, "energy_above_hull_meV_per_atom": 0, "cohesive_energy_eV_per_atom": 4.36, "band_gap_eV": 0.0, "states_at_fermi_level_per_eV_per_atom": 0.29, "unenhanced_sommerfeld_coefficient_mJ_per_K2_per_mol_of_atoms": 0.69, "density_g_per_cm3": 5.8, "volume_Å3_per_atom": 21.63, "magnetic_order": "none", "formation_energy_with_spin_orbit_eV_per_atom": -0.916, "band_gap_with_spin_orbit_eV": 0.0, "states_at_fermi_level_with_spin_orbit_per_eV_per_atom": 0.28, "dimensions_of_bonding": 3, "is_polar": false, "nearest_neighbours_Å": {"Mg–Pt": 2.75, "Mg–Ge": 2.83, "Y–Pt": 3.0}, "neighbours": {"Y": "1 Pt at 3.00 Å, 4 Ge at 3.05 Å and 6 Mg (2 at 3.31 and 4 at 3.37 Å)", "Mg": "2 Pt at 2.75 Å, 2 Ge at 2.83 Å, 2 Mg at 3.00 Å and 6 Y (2 at 3.31 and 4 at 3.37 Å)", "Pt": "6 Mg at 2.75 Å and 3 Y at 3.00 Å", "Ge": "3 Mg at 2.83 Å and 6 Y at 3.05 Å"}, "shortest_distances_of_other_pairs_Å": {"Y–Y": 3.79}, "lowest_mixture_of_other_formulas": [{"formula": "YMgGe", "space_group": "I4/mmm", "share_of_atoms": 0.667, "formation_energy_eV_per_atom": -0.754, "structure_is_by_analogy": true}, {"formula": "YMgPt", "space_group": "Pnma", "share_of_atoms": 0.333, "formation_energy_eV_per_atom": -1.016, "structure_is_from": "our own calculations"}], "energy_above_that_mixture_meV_per_atom": -78}, "notes_on_the_results": {"notes": ["The formation energy is relative to hcp Y (ferromagnetic in r²SCAN, unlike the real metal; the moments lower it by about 40 meV per atom), hcp Mg, fcc Pt and diamond Ge.", "The relaxed crystal is itself among the listed phases, one built by analogy with a form of Y₃PtAl₃Ge₂.", "No lower state came from starting with parallel spins."]}, "run_times": {"relaxation_and_ground_state": ["The learned potential PET-MAD, first guess at the structure, which DFT may not use (9 atoms): 14 s on 4 vCPUs (AMD EPYC).", "r²SCAN single point, 5 runs (9 atoms): from 9 s (200 k-points, light settings) to 30 s (588 k-points) on 4 vCPUs (AMD EPYC), summing to 1.7 min.", "r²SCAN relaxation (9 atoms, 225 k-points, 4 steps): 22 s on 4 vCPUs (AMD EPYC).", "r²SCAN single point with band energies (9 atoms, 324 k-points, bands at 120 k-points): 14 s on 16 vCPUs (AMD EPYC).", "r²SCAN single point with density of states (9 atoms, 112 k-points, 896-point k-mesh for the density of states): 15 s on 4 vCPUs (AMD EPYC).", "r²SCAN+SOC single point with density of states (9 atoms, 112 k-points, 896-point k-mesh for the density of states): 25 s on 16 vCPUs (AMD EPYC).", "Together these used 21 vCPU-minutes."]}}